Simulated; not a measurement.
{"formula": "C36H30O6", "space_group": "P-1", "property": "orbital make-up of the electronic states", "method": {"name": "r²SCAN+rVV10, with Löwdin's projections of the states", "program": "our DFT code", "known_error": "In our tests on 61 crystals, our DFT code and VASP agreed within 0.05 eV on a centre and 1 point on a share nine times in ten, but another choice of orbitals often changes a share by 10 to 60% of itself, and typically moves a centre by 0.1 eV, or by 0.3 for an early metal's d and 0.7 for a metal's p."}, "notes": ["Our DFT code projects the states on free atoms' orbitals, made orthogonal by Löwdin's method, and our own script averages over energy, so counts and shares are approximate.", "A shell's centre is the mean energy of the middle 80% of its filled states, over all its element's atoms, and its marks are the means around their 10% and 90% points. Its count includes its share of the bonds, so a formally empty shell has one too.", "Energies are from the valence-band top, and states are counted down to −12 eV. A shell may have gaps between its marks, so its centre is a mean and needn't be a level. Weight in a distant band can pull a mark far out, and the centre too.", "The shares of the highest filled and the lowest empty state are means over any states that are degenerate with them. Those within 0.3 eV can differ, since a flatter band nearby can outweigh that state.", "The rest of the states lies in shells that aren't named, such as most elements' outer s, or in no orbital, as between the atoms.", "The remaining notes are on the crystal's structure and ground state.", "In a crystal of molecules, the gap in r²SCAN+rVV10 was typically 35 to 45% narrower than by G₀W₀ in our tests."], "caution": "Some of these results are doubtful; see the notes after them.", "structure": {"cell": {"a": 7.592, "b": 8.319, "c": 11.523, "alpha": 97.54, "beta": 99.83, "gamma": 99.13}, "sites": [["C", "2i", 0.015, 0.2073, 0.1011], ["C", "2i", 0.0611, 0.3853, 0.6014], ["C", "2i", 0.0943, 0.4246, 0.7278], ["C", "2i", 0.1102, 0.9098, 0.8708], ["C", "2i", 0.2134, 0.2303, 0.1075], ["C", "2i", 0.2262, 0.3922, 0.5691], ["C", "2i", 0.2506, 0.7139, 0.9376], ["C", "2i", 0.282, 0.8591, 0.8962], ["C", "2i", 0.2783, 0.4497, 0.7659], ["C", "2i", 0.2817, 0.3724, 0.452], ["C", "2i", 0.2858, 0.914, 0.5924], ["C", "2i", 0.3114, 0.8223, 0.2049], ["C", "2i", 0.3709, 0.5992, 0.9726], ["C", "2i", 0.3799, 0.9539, 0.3021], ["C", "2i", 0.3916, 0.4735, 0.8846], ["C", "2i", 0.4355, 0.0313, 0.6746], ["C", "2i", 0.4583, 0.7622, 0.1757], ["C", "2i", 0.4781, 0.627, 0.0882], ["H", "2i", -0.0043, 0.4309, 0.7843], ["H", "2i", 0.0684, 0.6417, 0.4592], ["H", "2i", 0.0837, 1.0201, 0.8365], ["H", "2i", 0.1641, 0.313, 0.3827], ["H", "2i", 0.1714, 0.7773, 0.1619], ["H", "2i", 0.1853, 0.9784, 0.5482], ["H", "2i", 0.2152, 0.8277, 0.6409], ["H", "2i", 0.2483, 0.2546, 0.0226], ["H", "2i", 0.262, 0.1192, 0.1284], ["H", "2i", 0.2866, 0.3345, 0.176], ["H", "2i", 0.302, 0.0295, 0.348], ["H", "2i", 0.3361, 0.4906, 0.4277], ["H", "2i", 0.3395, 0.8443, 0.5241], ["H", "2i", 0.3876, 0.2975, 0.4513], ["H", "2i", 0.4127, 0.9218, 0.8857], ["O", "2i", 0.0697, 0.672, 0.9407], ["O", "2i", 0.3605, 0.4322, 0.6689], ["O", "2i", 0.3864, 0.1477, 0.7509]], "relaxed_in": "r²SCAN+rVV10", "starting_structure": "a measured one from the Crystallography Open Database"}, "values": {"filled_shells": {"C 2p": {"electrons_per_atom": 2.7, "centre_eV": -5.53, "lower_mark_eV": -9.8, "upper_mark_eV": -1.4}, "H 1s": {"electrons_per_atom": 0.7, "centre_eV": -6.27, "lower_mark_eV": -10.0, "upper_mark_eV": -4.6}, "O 2p": {"electrons_per_atom": 4.1, "centre_eV": -6.12, "lower_mark_eV": -10.4, "upper_mark_eV": -2.9}}, "shares_within_0.3_eV_of_the_valence_band_top_percent": {"C 2p": 95, "H 1s": 4, "O 2p": 1, "the rest": 1}, "shares_within_0.3_eV_of_the_conduction_band_bottom_percent": {"C 2p": 87, "O 2p": 6, "H 1s": 2, "the rest": 5}, "shares_of_the_highest_filled_state_percent": {"C 2p": 95, "H 1s": 4, "O 2p": 1, "the rest": 1}, "shares_of_the_lowest_empty_state_percent": {"C 2p": 86, "O 2p": 7, "H 1s": 2, "the rest": 5}}, "ground_state": {"method": "r²SCAN+rVV10", "program": "our DFT code", "energy_above_hull_meV_per_atom": 240, "magnetic_order": "none"}, "notes_on_the_results": {"notes": ["What a shell has below the lowest energy that is counted, as in the 2s bands of N, O and F, is left out, so its count can be short. That limit may run through a band here, so the marks and centres of O 2p may depend on it."]}, "run_times": {"this_property": ["Our DFT code, r²SCAN+rVV10 single point with density of states (72 atoms, 36 k-points, 280-point k-mesh for the density of states): 3.4 min on 16 vCPUs (Intel Xeon)."]}}